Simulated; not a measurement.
{"formula": "MoIr3", "space_group": "P6_3/mmc", "property": "core-level shift in X-ray photoemission", "of": {"line": "Ir 4f", "reference": "iridium, in space group 225"}, "method": {"name": "r²SCAN without spin–orbit coupling, with a core electron lifted to the Fermi level on one atom in a supercell of 48 atoms, and the valence electrons relaxed (ΔSCF). Our own script subtracts the reference crystal's result", "program": "VASP 6.6.1", "known_error": "In our tests on 43 lines of metals it missed the measured shifts by 0.3 eV on average, and Pd's and Pt's in intermetallics were about 0.6 too high."}, "notes": ["A positive shift is a higher binding energy than the reference's. The initial-state part is from the level's depth in the ground state, and the screening part is positive where the hole is screened less well than in the reference. Satellites, vibrations and surfaces are left out.", "The level's depth is from the crystal's own cell, and the screening part from two runs of the supercell with the same settings, with the hole and without. There the hole's atom is a species of its own, and the others may have softer PAW files.", "The reference was calculated at its measured structure."], "structure": {"cell": {"a": 5.502, "c": 4.387}, "sites": [["Mo", "2c", "1/3", "2/3", 0.25], ["Ir", "6h", 0.8336, 0.6672, 0.25]], "relaxed_in": "r²SCAN", "starting_structure": "a measured one from the Crystallography Open Database"}, "values": {"binding_energy_from_the_fermi_level_eV": 60.84, "binding_energy_shift_eV": 0.04, "initial_state_part_eV": 0.02, "screening_part_eV": 0.01, "counted_from": "the Fermi level", "reference_counted_from": "the Fermi level"}, "ground_state": {"method": "r²SCAN", "program": "our DFT code", "energy_above_hull_meV_per_atom": 0, "magnetic_order": "none"}, "run_times": {"this_property": ["VASP, r²SCAN ground state with its core levels, 2 runs: 13 s (1 atom, 24×24×24 k-mesh) and 95 s (8 atoms, 891 k-points) on 16 vCPUs (AMD EPYC).", "VASP, r²SCAN ΔSCF core-level binding energy from a ground state and a core-hole run, 2 runs (4×4×4 k-mesh): 4.0 min (27 atoms) and 33 min (48 atoms) on 16 vCPUs.", "Together these used 10 vCPU-hours.", "Its runs, timed or not, include those on its reference."]}}